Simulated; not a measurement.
{"formula": "BaLaAu2", "space_group": "Pmn2_1", "property": "electric field gradients and quadrupole couplings", "method": {"name": "r²SCAN", "program": "dft", "known_error": "These runs use's own PAW data, which differ from the ground state's."}, "notes": ["The gradients are for atoms at rest. Vzz is the tensor's principal value of largest size. A coupling is the size of eQVzz/h, for the isotope's tabulated quadrupole moment Q (Stone, IAEA, INDC(NDS)-0833, 2021). A site's number counts its element's sites in the structure's order.", "Spin–orbit coupling is left out, which can move the gradients at and beside Au. In our tests it moved some heavy elements' by next to nothing, and Bi's in Bi₂Se₃ by over half."], "caution": "Some of these results are doubtful; see the notes after them.", "structure": {"cell": {"a": 5.017, "b": 7.997, "c": 6.051}, "sites": [["Ba", "2a", 0, 0.0608, 0], ["La", "2a", 0, 0.5579, 0.1994], ["Au", "2a", 0, 0.2441, 0.5027], ["Au", "2a", 0, 0.6801, 0.6939]], "relaxed_in": "r²SCAN", "starting_structure": "a calculated one from the Open Quantum Materials Database"}, "values": {"sites": {"Ba": {"Vzz_1e21_V_per_m2": -7.27, "asymmetry": 0.81, "isotope": "137Ba", "quadrupole_coupling_size_MHz": 41.5, "highest_NQR_line_MHz": 22.9}, "La": {"Vzz_1e21_V_per_m2": 9.47, "asymmetry": 0.05, "isotope": "139La", "quadrupole_coupling_size_MHz": 47.2, "highest_NQR_line_MHz": 10.1}, "Au1": {"Vzz_1e21_V_per_m2": -15.2, "asymmetry": 0.82, "Vzz_axis": "along a", "isotope": "197Au", "quadrupole_coupling_size_MHz": 201, "highest_NQR_line_MHz": 111}, "Au2": {"Vzz_1e21_V_per_m2": 9.25, "asymmetry": 0.66, "Vzz_axis": "at 60° to its shortest bond (to La)", "isotope": "197Au", "quadrupole_coupling_size_MHz": 122, "highest_NQR_line_MHz": 65.5}}}, "ground_state": {"method": "r²SCAN", "program": "dft", "energy_above_hull_meV_per_atom": 22, "magnetic_order": "none"}, "notes_on_the_results": {"notes": ["By Löwdin's projections in the DFT code, Au1's d orbitals hold 9.64 electrons, and dxy + dx²−y² − (dxz + dyz)/2 − dz² is +0.01, with z along the axis of Vzz; Au2's d orbitals hold 9.62 electrons, and dxy + dx²−y² − (dxz + dyz)/2 − dz² is −0.01, with z along the axis of Vzz. These counts move charge from anions to cations, so they compare only between sites with like neighbours, and to about 0.03 electron. A positive imbalance makes Vzz more positive, but uneven p orbitals, which aren't counted, often outweigh it.", "The gradient at Au1 and Au2 is less sure than the known error says. Those of linear gold(I) were 11 to 38% too small, and those of square-planar gold(III) up to 1.9 mm/s off, most of all where the measured one is near zero.", "At Ba and La, a coarser mesh of k-points may change the gradient by up to a quarter, or by 0.04 × 10²¹ V/m² where it is small.", "Where the asymmetry is near 1, Vzz's sign and axis say little."]}, "run_times": {"this_property": ["r²SCAN single point with electric field gradients (8 atoms, 1,664 k-points): 2.0 min on 16 vCPUs (Intel Xeon).", "r²SCAN single point with electric field gradients on a coarser k-mesh as a check (8 atoms, 768 k-points): 1.9 min on 4 vCPUs (AMD EPYC).", "r²SCAN single point (8 atoms, 400 k-points): 59 s on 4 vCPUs (AMD EPYC).", "Together these used 44 vCPU-minutes."]}}